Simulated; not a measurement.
{"formula": "LiVP2O7", "space_group": "P2_1", "property": "magnetic ordering temperature, exchange couplings and magnons", "method": {"name": "r²SCAN+U (U = 1 eV on V) fit to collinear orders' energies, with a classical Monte Carlo", "program": "The DFT code and UppASD 6.0.2", "known_error": "On oxides and fluorides with a U it was mostly too low, and came within a quarter of the measured ordering temperature for 7 of 9 in our first test but only 1 of 11 in a second, where it gave 0.1 to 2 times the measured one, and it was far too high for a ferromagnetic iodide."}, "notes": ["The couplings are from the energies of collinear orders, with the relaxed crystal held. 17 runs were made, in cells of up to 44 atoms. The k-meshes have 24 to 40 points.", "The Curie–Weiss temperature is much rougher than an ordering temperature, and can have the wrong sign where couplings compete.", "A coupling's neighbours are the number of such pairs that an atom of its first site has, on average.", "With the same couplings, quantum spins S would have mean-field and Curie–Weiss temperatures (S + 1)/S times as large as these classical ones.", "With a U the couplings and magnons may still be too strong. Classical spins order too low, which can hide that in the temperature.", "The remaining notes are on the crystal's structure and ground state.", "In our tests on oxides, the gap in r²SCAN with a U missed measured ones by 0.5 eV on average, and was about as often too wide as too narrow.", "r²SCAN+U can choose the wrong magnetic order, or give one to a crystal that really has none."], "values": {"curie_temperature_K": 6.5, "mean_field_temperature_K": 8.5, "curie_weiss_temperature_K": 8.5, "model_keeps_the_order": true, "magnon_bandwidth_meV": 3.4, "spin_wave_stiffness_meV_Å2": 11, "exchange_stiffness_pJ_per_m": 0.07, "mean_spins_with_what_they_induce_μB": {"V": 2.0}, "chief_couplings": [{"pair": "V–V", "distance_Å": 4.82, "neighbours": 2, "J_meV": 0.28}, {"pair": "V–V", "distance_Å": 5.18, "neighbours": 2, "J_meV": 0.14}, {"pair": "V–V", "distance_Å": 5.65, "neighbours": 2, "J_meV": 0.2}, {"pair": "V–V", "distance_Å": 6.32, "neighbours": 2, "J_meV": 0.12}, {"pair": "V–V", "distance_Å": 6.36, "neighbours": 2, "J_meV": 0.35}, {"pair": "V–V", "distance_Å": 7.09, "neighbours": 2, "J_meV": 0.02}]}, "structure": {"cell": {"a": 4.819, "b": 8.16, "c": 6.989, "beta": 108.83}, "sites": [["Li", "2a", 0.1733, 0, 0.1685], ["V", "2a", 0.2143, 0.359, 0.2275], ["P", "2a", 0.213, 0.0733, 0.5853], ["P", "2a", 0.4025, 0.6798, 0.0244], ["O", "2a", 0.0506, 0.5345, 0.3505], ["O", "2a", 0.1341, 0.1586, 0.3827], ["O", "2a", 0.1885, 0.8229, 0.9809], ["O", "2a", 0.2477, 0.516, 0.0072], ["O", "2a", 0.3898, 0.1819, 0.0999], ["O", "2a", 0.3997, 0.9216, 0.5888], ["O", "2a", 0.4058, 0.2064, 0.7439]], "relaxed_in": "r²SCAN+U (U = 1 eV on V)", "starting_structure": "a calculated one from the Materials Project"}, "ground_state": {"method": "r²SCAN+U", "program": "dft", "energy_above_hull_meV_per_atom": 0, "magnetic_order": "ferromagnetic"}, "notes_on_the_results": {"notes": ["They are fitted to E = −Σ J e·e over pairs of unit vectors, so a positive J favours parallel spins. There are 7 couplings, out to 7.1 Å, which take in those of longer bonds. Of the couplings, 1 is too small to tell from none, and taken as none. The fit misses the energies by 0.00 meV per spin, where those energies span 1.6 meV per spin.", "All of one atom's couplings add up to: V +2.21 meV.", "In the model this order is stable against every small turn, so no spiral, canting or other order lies lower.", "The magnons are from linear spin-wave theory without anisotropy. Their stiffness is the geometric mean of three principal values that run from 6.8 to 14 meV Å²."]}, "run_times": {"this_property": ["r²SCAN+U single point, 16 runs (spin-polarised): from 17 s (22 atoms, 40 k-points) to 34 s (44 atoms, 24 k-points) on 16 vCPUs (AMD EPYC), summing to 7.0 min.", "r²SCAN+U single point (22 atoms, 40 k-points, spin-polarised): 52 s on 4 vCPUs (AMD EPYC).", "UppASD, classical Heisenberg Monte Carlo temperature scan with the model's ground state and spin waves (2 spins and 12 couplings per cell, supercells of some thousands of spins): 20 s on 16 vCPUs (AMD EPYC).", "Together these used 2.0 vCPU-hours."]}}